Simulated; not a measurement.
{"series": "recombinative desorption, as the reaction changes (crystal: GaN; face: (0001); cover of the other sites: H; site: two neighbouring top atoms; site's atoms: Sc and Ga)", "what_changes": "the reaction", "about": "These values are gathered from the members' own records, and the series may have further members that aren't given here. A pair of members is compared in the methods that have both. The methods disagree on it if two put it in opposite orders, each by more than any stated margin, and it's otherwise too close to tell if one is within that margin. Signs are counted likewise. A percentage is null where the mean size is within the margin. Agreement between methods doesn't show that they're right.", "quantities": [{"quantity": "the barrier from the lowest earlier minimum on the surface to the saddle, in eV", "methods_and_checks": ["Plane-wave PAW DFT on slabs in the DFT code, with no zero-point terms. A learned potential proposed the structures, r²SCAN+rVV10 converged them, and any other method is a single point on those. This sort of step missed our check against measurements. Against 6 measured barriers to the desorption of H₂ from Si, Ge and diamond, and of HCl and HBr from Ge, with zero-point terms added and the lowest of our mechanisms for each, r²SCAN+rVV10 was off by 0.33 eV on average (15% of their mean size), and too high in 4. On the same structures the error was 0.34 eV (15%) in HSE06-D3(BJ), 0.43 eV (19%) in rev-vdW-DF2, 0.49 eV (21%) in RPBE. Of 8 differences over 0.3 eV between those cases, r²SCAN+rVV10 had the right sign in 8, and was off by 0.63 eV (39%) on average. Most of the references rest on desorption peaks with an assumed prefactor, and are uncertain by about 15%. The largest misses, on diamond, are each for one mechanism. RPBE has no dispersion term, so can put a state that dispersion binds, as it does a large adsorbed molecule, far too high. The methods' agreement is therefore also counted without it."], "members": [{"member": "CH₃* + H* → CH₄(g), at two neighbouring top atoms (Sc–CH₃ and Ga–H), with one top atom in four uncovered", "r²SCAN+rVV10": 1.35, "HSE06-D3(BJ)": 1.49, "rev-vdW-DF2": 1.16, "RPBE": 1.16, "ωB97M-V": 1.76}, {"member": "H* + H* → H₂(g), at two neighbouring top atoms (Sc–H and Ga–H), with one top atom in four uncovered", "r²SCAN+rVV10": 1.04, "HSE06-D3(BJ)": 1.17, "rev-vdW-DF2": 0.87, "RPBE": 0.86, "ωB97M-V": 1.49}, {"member": "NH₂* + H* → NH₃(g), at two neighbouring top atoms (Sc–NH₂ and Ga–H), with one top atom in four uncovered", "note": "Its own record lists a doubt.", "r²SCAN+rVV10": 2.23, "HSE06-D3(BJ)": 2.27, "rev-vdW-DF2": 1.96, "RPBE": 1.87, "ωB97M-V": 2.52}], "agreement": {"margin": 0.03, "all methods but RPBE": {"on_each_member's_sign": {"agree": 3, "disagree": 0}, "on_each_pair's_order": {"agree": 3, "disagree": 0}}, "all methods": {"on_each_member's_sign": {"agree": 3, "disagree": 0}, "on_each_pair's_order": {"agree": 3, "disagree": 0}}, "HSE06-D3(BJ) against r²SCAN+rVV10": {"on_each_member's_sign": {"agree": 3, "disagree": 0}, "on_each_pair's_order": {"agree": 3, "disagree": 0}, "mean_difference": 0.103, "mean_absolute_difference_as_percent_of_the_mean_size": 6.7, "mean_absolute_difference_in_changes_between_members_as_percent_of_their_mean_size": 8.4}, "rev-vdW-DF2 against r²SCAN+rVV10": {"on_each_member's_sign": {"agree": 3, "disagree": 0}, "on_each_pair's_order": {"agree": 3, "disagree": 0}, "mean_difference": -0.21, "mean_absolute_difference_as_percent_of_the_mean_size": 13.6, "mean_absolute_difference_in_changes_between_members_as_percent_of_their_mean_size": 8.4}, "ωB97M-V against r²SCAN+rVV10": {"on_each_member's_sign": {"agree": 3, "disagree": 0}, "on_each_pair's_order": {"agree": 3, "disagree": 0}, "mean_difference": 0.383, "mean_absolute_difference_as_percent_of_the_mean_size": 24.9, "mean_absolute_difference_in_changes_between_members_as_percent_of_their_mean_size": 13.4}, "RPBE against r²SCAN+rVV10": {"on_each_member's_sign": {"agree": 3, "disagree": 0}, "on_each_pair's_order": {"agree": 3, "disagree": 0}, "mean_difference": -0.243, "mean_absolute_difference_as_percent_of_the_mean_size": 15.8, "mean_absolute_difference_in_changes_between_members_as_percent_of_their_mean_size": 15.1}}}, {"quantity": "the largest rise on the whole way from the reactants to the products, any desorption included, in eV", "methods_and_checks": ["Plane-wave PAW DFT on slabs in the DFT code, with no zero-point terms. A learned potential proposed the structures, r²SCAN+rVV10 converged them, and any other method is a single point on those. This sort of step missed our check against measurements. Against 6 measured barriers to the desorption of H₂ from Si, Ge and diamond, and of HCl and HBr from Ge, with zero-point terms added and the lowest of our mechanisms for each, r²SCAN+rVV10 was off by 0.33 eV on average (15% of their mean size), and too high in 4. On the same structures the error was 0.34 eV (15%) in HSE06-D3(BJ), 0.43 eV (19%) in rev-vdW-DF2, 0.49 eV (21%) in RPBE. Of 8 differences over 0.3 eV between those cases, r²SCAN+rVV10 had the right sign in 8, and was off by 0.63 eV (39%) on average. Most of the references rest on desorption peaks with an assumed prefactor, and are uncertain by about 15%. The largest misses, on diamond, are each for one mechanism. RPBE has no dispersion term, so can put a state that dispersion binds, as it does a large adsorbed molecule, far too high. The methods' agreement is therefore also counted without it."], "members": [{"member": "CH₃* + H* → CH₄(g), at two neighbouring top atoms (Sc–CH₃ and Ga–H), with one top atom in four uncovered", "r²SCAN+rVV10": 1.35, "HSE06-D3(BJ)": 1.49, "rev-vdW-DF2": 1.16, "RPBE": 1.16, "ωB97M-V": 1.76}, {"member": "H* + H* → H₂(g), at two neighbouring top atoms (Sc–H and Ga–H), with one top atom in four uncovered", "r²SCAN+rVV10": 1.07, "HSE06-D3(BJ)": 1.23, "rev-vdW-DF2": 0.87, "RPBE": 0.86, "ωB97M-V": 1.49}, {"member": "NH₂* + H* → NH₃(g), at two neighbouring top atoms (Sc–NH₂ and Ga–H), with one top atom in four uncovered", "note": "Its own record lists a doubt.", "r²SCAN+rVV10": 3.18, "HSE06-D3(BJ)": 3.2, "rev-vdW-DF2": 2.75, "RPBE": 2.19, "ωB97M-V": 3.34}], "agreement": {"margin": 0.03, "all methods but RPBE": {"on_each_member's_sign": {"agree": 3, "disagree": 0}, "on_each_pair's_order": {"agree": 3, "disagree": 0}}, "all methods": {"on_each_member's_sign": {"agree": 3, "disagree": 0}, "on_each_pair's_order": {"agree": 3, "disagree": 0}}, "HSE06-D3(BJ) against r²SCAN+rVV10": {"on_each_member's_sign": {"agree": 3, "disagree": 0}, "on_each_pair's_order": {"agree": 3, "disagree": 0}, "mean_difference": 0.107, "mean_absolute_difference_as_percent_of_the_mean_size": 5.7, "mean_absolute_difference_in_changes_between_members_as_percent_of_their_mean_size": 6.6}, "rev-vdW-DF2 against r²SCAN+rVV10": {"on_each_member's_sign": {"agree": 3, "disagree": 0}, "on_each_pair's_order": {"agree": 3, "disagree": 0}, "mean_difference": -0.273, "mean_absolute_difference_as_percent_of_the_mean_size": 14.6, "mean_absolute_difference_in_changes_between_members_as_percent_of_their_mean_size": 11.4}, "ωB97M-V against r²SCAN+rVV10": {"on_each_member's_sign": {"agree": 3, "disagree": 0}, "on_each_pair's_order": {"agree": 3, "disagree": 0}, "mean_difference": 0.33, "mean_absolute_difference_as_percent_of_the_mean_size": 17.7, "mean_absolute_difference_in_changes_between_members_as_percent_of_their_mean_size": 12.3}, "RPBE against r²SCAN+rVV10": {"on_each_member's_sign": {"agree": 3, "disagree": 0}, "on_each_pair's_order": {"agree": 3, "disagree": 0}, "mean_difference": -0.463, "mean_absolute_difference_as_percent_of_the_mean_size": 24.8, "mean_absolute_difference_in_changes_between_members_as_percent_of_their_mean_size": 37.9}}}, {"quantity": "the reaction energy, in eV", "methods_and_checks": ["Plane-wave PAW DFT on slabs in the DFT code, with no zero-point terms. A learned potential proposed the structures, r²SCAN+rVV10 converged them, and any other method is a single point on those. This sort of step missed our check against measurements. Against 6 measured barriers to the desorption of H₂ from Si, Ge and diamond, and of HCl and HBr from Ge, with zero-point terms added and the lowest of our mechanisms for each, r²SCAN+rVV10 was off by 0.33 eV on average (15% of their mean size), and too high in 4. On the same structures the error was 0.34 eV (15%) in HSE06-D3(BJ), 0.43 eV (19%) in rev-vdW-DF2, 0.49 eV (21%) in RPBE. Of 8 differences over 0.3 eV between those cases, r²SCAN+rVV10 had the right sign in 8, and was off by 0.63 eV (39%) on average. Most of the references rest on desorption peaks with an assumed prefactor, and are uncertain by about 15%. The largest misses, on diamond, are each for one mechanism. RPBE has no dispersion term, so can put a state that dispersion binds, as it does a large adsorbed molecule, far too high. The methods' agreement is therefore also counted without it."], "members": [{"member": "CH₃* + H* → CH₄(g), at two neighbouring top atoms (Sc–CH₃ and Ga–H), with one top atom in four uncovered", "r²SCAN+rVV10": 0.88, "HSE06-D3(BJ)": 1.03, "rev-vdW-DF2": 0.57, "RPBE": 0.16, "ωB97M-V": 1.12}, {"member": "H* + H* → H₂(g), at two neighbouring top atoms (Sc–H and Ga–H), with one top atom in four uncovered", "r²SCAN+rVV10": 1.07, "HSE06-D3(BJ)": 1.23, "rev-vdW-DF2": 0.77, "RPBE": 0.56, "ωB97M-V": 1.35}, {"member": "NH₂* + H* → NH₃(g), at two neighbouring top atoms (Sc–NH₂ and Ga–H), with one top atom in four uncovered", "note": "Its own record lists a doubt.", "r²SCAN+rVV10": 3.18, "HSE06-D3(BJ)": 3.2, "rev-vdW-DF2": 2.75, "RPBE": 2.19, "ωB97M-V": 3.34}], "agreement": {"margin": 0.03, "all methods but RPBE": {"on_each_member's_sign": {"agree": 3, "disagree": 0}, "on_each_pair's_order": {"agree": 3, "disagree": 0}}, "all methods": {"on_each_member's_sign": {"agree": 3, "disagree": 0}, "on_each_pair's_order": {"agree": 3, "disagree": 0}}, "HSE06-D3(BJ) against r²SCAN+rVV10": {"on_each_member's_sign": {"agree": 3, "disagree": 0}, "on_each_pair's_order": {"agree": 3, "disagree": 0}, "mean_difference": 0.11, "mean_absolute_difference_as_percent_of_the_mean_size": 6.4, "mean_absolute_difference_in_changes_between_members_as_percent_of_their_mean_size": 6.1}, "rev-vdW-DF2 against r²SCAN+rVV10": {"on_each_member's_sign": {"agree": 3, "disagree": 0}, "on_each_pair's_order": {"agree": 3, "disagree": 0}, "mean_difference": -0.347, "mean_absolute_difference_as_percent_of_the_mean_size": 20.3, "mean_absolute_difference_in_changes_between_members_as_percent_of_their_mean_size": 5.7}, "ωB97M-V against r²SCAN+rVV10": {"on_each_member's_sign": {"agree": 3, "disagree": 0}, "on_each_pair's_order": {"agree": 3, "disagree": 0}, "mean_difference": 0.227, "mean_absolute_difference_as_percent_of_the_mean_size": 13.3, "mean_absolute_difference_in_changes_between_members_as_percent_of_their_mean_size": 5.2}, "RPBE against r²SCAN+rVV10": {"on_each_member's_sign": {"agree": 3, "disagree": 0}, "on_each_pair's_order": {"agree": 3, "disagree": 0}, "mean_difference": -0.74, "mean_absolute_difference_as_percent_of_the_mean_size": 43.3, "mean_absolute_difference_in_changes_between_members_as_percent_of_their_mean_size": 20.9}}}]}